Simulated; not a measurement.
{"formula": "FePO4", "space_group": "Pnma", "property": "dielectric response", "method": {"name": "r²SCAN+U (U = 2.5 eV on Fe) finite displacements for the vibrations and the Born charges, by forces and Berry phases, and HSE06 perturbation theory for the electronic permittivity, at 0 K, in its magnetic order", "program": "dft", "known_error": "In our tests of this method on magnetic insulators in which HSE06 gave a value, most of them with a U, the electronic permittivity was typically 5% from the measured one (12 crystals, whose mean errors reached 10%), and the static one typically 7% (15, many measured at room temperature, whose mean errors reached 21%)."}, "notes": ["Perturbation theory here doesn't take r²SCAN with spin, so the electronic permittivity is HSE06's, on the same structure.", "The indices and the reflectance, at normal incidence, hold well below the gap and above the vibrations, and the polarisability is by Clausius and Mossotti's relation. A single permittivity is a mean over directions, and the single index and the reflectance follow from the mean electronic permittivity. The principal indices are listed lowest first, and the birefringence is their spread.", "Tensors have x along a and y in the plane of a and b, and a Born tensor is that of the atom at its site's listed position, with a row for each direction of the field. An element's sites are numbered in the structure's order.", "The listed frequencies are harmonic, at Γ and transverse, with each degenerate set given once. Stability away from Γ wasn't calculated.", "The remaining notes are on the crystal's structure and ground state.", "In our tests on oxides, the gap in r²SCAN with a U missed measured ones by 0.5 eV on average, and was about as often too wide as too narrow.", "r²SCAN+U can choose the wrong magnetic order, or give one to a crystal that really has none."], "values": {"static_permittivity": 9.86, "electronic_permittivity": 3.56, "ionic_permittivity": 6.31, "refractive_index": 1.89, "principal_refractive_indices": [1.866, 1.87, 1.919], "birefringence": 0.053, "reflectance_below_the_gap": 0.094, "electronic_polarisability_Å3_per_formula_unit": 7.56, "static_permittivity_tensor": [[8.49, 0, 0], [0, 12.5, 0], [0, 0, 8.63]], "electronic_permittivity_tensor": [[3.68, 0, 0], [0, 3.5, 0], [0, 0, 3.48]], "born_charges_e": [{"site": "Fe", "mean": 3.77, "tensor": [[3.8, 0, 0.49], [0, 3.91, 0], [0.12, 0, 3.61]]}, {"site": "P", "mean": 4.06, "tensor": [[4.86, 0, 0.61], [0, 3.47, 0], [-0.5, 0, 3.85]]}, {"site": "O1", "mean": -2.02, "tensor": [[-3.77, 0, -0.21], [0, -1.13, 0], [-0.28, 0, -1.16]]}, {"site": "O2", "mean": -1.88, "tensor": [[-1.81, 0, -1.13], [0, -1.06, 0], [-0.91, 0, -2.76]]}, {"site": "O3", "mean": -1.97, "tensor": [[-1.54, 0.34, -0.4], [0.48, -2.6, -0.31], [-0.55, -0.17, -1.77]]}], "infrared_active_frequencies_cm-1": [176, 186, 198, 242, 247, 252, 306, 309, 310, 358, 379, 410, 511, 512, 518, 565, 586, 635, 661, 898, 943, 950, 1068, 1084, 1098, 1228], "permittivity_that_each_adds": [0.02, 0.26, 2.16, 0.71, 0.05, 0.0, 0.01, 0.22, 0.01, 0.99, 0.23, 0.1, 0.22, 0.14, 0.08, 0.03, 0.0, 0.11, 0.09, 0.28, 0.04, 0.02, 0.2, 0.31, 0.01, 0.0], "other_optical_frequencies_cm-1": [72, 105, 144, 157, 161, 162, 173, 178, 198, 201, 225, 236, 244, 245, 250, 303, 306, 313, 316, 334, 353, 371, 394, 395, 418, 480, 486, 503, 551, 557, 574, 588, 642, 680, 906, 911, 920, 950, 961, 1061, 1066, 1079, 1121], "highest_polar_longitudinal_frequency_cm-1": 1242}, "measured": ["Measured: refractive index 1.86 (heterosite, at 589 nm, least principal value, natural mineral, may contain Mn).", "Measured: refractive index 1.91 (heterosite, at 589 nm, greatest principal value, natural mineral, may contain Mn)."], "structure": {"cell": {"a": 9.852, "b": 5.815, "c": 4.807}, "sites": [["Fe", "4c", 0.2258, 0.25, 0.0437], ["P", "4c", 0.4055, 0.25, 0.5964], ["O", "4c", 0.0561, 0.25, 0.8407], ["O", "4c", 0.3811, 0.25, 0.2858], ["O", "8d", 0.1692, 0.5452, 0.2435]], "relaxed_in": "r²SCAN+U (U = 2.5 eV on Fe)", "starting_structure": "a measured one from the Crystallography Open Database"}, "ground_state": {"method": "r²SCAN+U", "program": "dft", "energy_above_hull_meV_per_atom": 0, "magnetic_order": "antiferromagnetic"}, "notes_on_the_results": {"notes": ["Of the 6.31 that the ions add to the mean permittivity, 2.16 comes from the vibration at 198 cm⁻¹ (kinetic energy 56% Fe and 38% O), 0.99 from that at 358 cm⁻¹ (54% Fe and 41% O) and 0.71 from that at 242 cm⁻¹ (49% Fe and 42% O). The lowest vibration that adds 0.1 or more is at 186 cm⁻¹ (56% Fe and 44% O), and adds 0.26. The polar vibrations' mean frequency, weighted by what each adds and taken over inverse squares, is 262 cm⁻¹.", "The lowest optical vibration's kinetic energy is 42% O, 39% Fe and 19% P, and the highest one's 60% O and 40% P.", "The structure's symmetry forbids piezoelectricity.", "For comparison, the crystal was relaxed again and calculated wholly in PBEsol, with a U of 3.5 eV on Fe. Its volume there is 0.9% larger. Its gap on the k-mesh is then 2.11 eV. That gives a mean electronic permittivity of 4.45 and a static one of 11.3, with the lowest vibration at 68 cm⁻¹. That relaxation, and any run in PBEsol with phonons or Berry phases, count in this record's times, but not in its values."]}, "run_times": {"this_property": ["r²SCAN+U finite-difference Γ-point phonons with their ground state (24 atoms, 60 k-points, spin-polarised): 14 min on 16 vCPUs (AMD EPYC).", "r²SCAN+U single point with Berry-phase polarisation, 23 runs (24 atoms, 90 k-points, spin-polarised): 84 s to 3.0 min each on 16 vCPUs (AMD EPYC), summing to 47 min.", "HSE06 single point (24 atoms, 18 k-points, spin-polarised): 74 s on 16 vCPUs (AMD EPYC).", "HSE06 DFPT permittivity and Born charges with their ground state (24 atoms, 18 k-points, spin-polarised): 11 min on 32 vCPUs (AMD EPYC).", "PBEsol+U single point (24 atoms, 36 k-points, spin-polarised): 23 s on 4 vCPUs (AMD EPYC).", "PBEsol+U single point (24 atoms, 144 k-points, spin-polarised): 25 s on 16 vCPUs (AMD EPYC).", "PBEsol+U relaxation (24 atoms, 36 k-points, spin-polarised, 7 steps): 26 s on 16 vCPUs (AMD EPYC).", "PBEsol+U single point with band energies, 3 runs (24 atoms, 144 k-points, spin-polarised): from 25 s (bands at 7 k-points) to 55 s (bands at 72 k-points) on 16 vCPUs (AMD EPYC), summing to 1.8 min.", "PBEsol+U DFPT Γ-point phonons, permittivity and Born charges with their ground state (24 atoms, 48 k-points, 192-point k-mesh for the field's response in a reduced basis, spin-polarised): 23 min on 16 vCPUs (AMD EPYC).", "Together these used 29 vCPU-hours."]}}